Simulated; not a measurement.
{"formula": "BaPd2InAl", "space_group": "P4/nmm", "property": "electric field gradients and quadrupole couplings", "method": {"name": "r²SCAN", "program": "our DFT code", "known_error": "In our tests on 74 crystals, 83 quadrupole couplings of various elements lay typically 10% from the measured ones, and within 25% four times in five, though small ones can be far off."}, "notes": ["The gradients are for atoms at rest. Vzz is the tensor's principal value of largest size. A coupling is the size of eQVzz/h, for the isotope's tabulated quadrupole moment Q (Stone, IAEA, INDC(NDS)-0833, 2021). A site's number counts its element's sites in the structure's order.", "Spin–orbit coupling is left out, which can move the gradients at and beside In. In our tests it moved some heavy elements' by next to nothing, and Bi's in Bi₂Se₃ by over half."], "caution": "Some of these results are doubtful; see the notes after them.", "structure": {"origin_choice": 2, "cell": {"a": 4.636, "c": 10.638}, "sites": [["Ba", "2c", 0.25, 0.25, 0.2362], ["Pd", "2a", 0.75, 0.25, 0], ["Pd", "2c", 0.25, 0.25, 0.6496], ["In", "2b", 0.75, 0.25, 0.5], ["Al", "2c", 0.25, 0.25, 0.8966]], "relaxed_in": "r²SCAN", "starting_structure": "a calculated one from the Open Quantum Materials Database"}, "values": {"sites": {"Ba": {"Vzz_1e21_V_per_m2": 2.13, "asymmetry": 0.0, "isotope": "137Ba", "quadrupole_coupling_size_MHz": 12.2, "highest_NQR_line_MHz": 6.08}, "Pd1": {"Vzz_1e21_V_per_m2": 10.1, "asymmetry": 0.0, "isotope": "105Pd", "quadrupole_coupling_size_MHz": 160, "highest_NQR_line_MHz": 48.1}, "Pd2": {"Vzz_1e21_V_per_m2": -4.45, "asymmetry": 0.0, "isotope": "105Pd", "quadrupole_coupling_size_MHz": 71.1, "highest_NQR_line_MHz": 21.3}, "In": {"Vzz_1e21_V_per_m2": -0.79, "asymmetry": 0.0, "isotope": "115In", "quadrupole_coupling_size_MHz": 14.8, "highest_NQR_line_MHz": 2.47}, "Al": {"Vzz_1e21_V_per_m2": -0.8, "asymmetry": 0.0, "Vzz_axis": "along c (towards a neighbouring Pd)", "isotope": "27Al", "quadrupole_coupling_size_MHz": 2.83, "highest_NQR_line_MHz": 0.848}}}, "ground_state": {"method": "r²SCAN", "program": "our DFT code", "energy_above_hull_meV_per_atom": 80, "magnetic_order": "none"}, "notes_on_the_results": {"notes": ["By Löwdin's projections, Al's p orbital along the axis of Vzz holds 0.75 electrons, and the two across it 0.66 each on average. These counts move charge from anions to cations, so they compare only between sites with like neighbours, and to about 0.03 electron. In our tests an imbalance of under 0.2 electron followed the gradient poorly.", "The gradient at Pd1 and Pd2 is what is left of large parts that cancel. In our repeats of gradients over 0.3 × 10²¹ V/m² that passed our other checks, our DFT code's and VASP's sizes differed by over a quarter at 3 of 36 sites of Pd and 12 of 55 of Pt.", "At Ba, Pd1, Pd2 and In, a coarser mesh of k-points may change the gradient by up to a quarter, or by 0.04 × 10²¹ V/m² where it is small."]}, "run_times": {"this_property": ["Our DFT code, r²SCAN single point with electric field gradients (10 atoms, 1,690 k-points): 17 s on 16 vCPUs (Intel Xeon).", "Our DFT code, r²SCAN single point with electric field gradients (10 atoms, 784 k-points): 48 s on 4 vCPUs (Intel Xeon).", "Our DFT code, r²SCAN single point (10 atoms, 384 k-points): 64 s on 4 vCPUs (Intel Xeon).", "Together these used 12 vCPU-minutes."]}}